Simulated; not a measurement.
{"property": "migration barrier, by several methods", "host": "Al2O3", "host_structure": "θ-phase", "defect": "interstitial Fe", "charge": 3, "unpaired_electrons": 5, "definition": "The highest point of the lowest path that was found on which the guest can travel without end in at least one direction, counted from the defect's lowest form (a form is a relaxed local minimum), at a fixed charge and spin. As for diffusion in equilibrium, the path needn't pass through that form, though a guest that starts there has to get out of it first. The guest may take a host atom's site while that atom stays beside it (within 3.3 Å for the lowest form, unless the path has a lower one, and about 4.7 Å on the way, or 0.3 Å more in the larger cell). It leaves out the energy to form the defect, and any trapping at others. That path is r²SCAN's, for travel along [0 1 0]. A rough first look in r²SCAN tried the charges +3, +2, +1 and 0. This one was taken as the lowest of those over part of the gap. It needn't be the stable one at a given Fermi level.", "in_every_method": "The structures are r²SCAN's, in fixed supercells on the host's r²SCAN lattice, and the other methods' values are at those. A method shares the doubts of those that it builds on. There is no zero-point, thermal or spin–orbit term, and the two functionals have no added dispersion term. The number of unpaired electrons is held. A charged cell has a uniform background, and no correction, which would nearly cancel in a barrier.", "check_against_measurements": "The only measured barriers of interstitials in oxides were of H, Li and He in TiO₂, SnO₂ and In₂O₃. The methods agreed far better with each other than with those. The search can miss a lower form or path, which no later method would mend, and a measured barrier can include trapping or be along a harder direction.", "methods": [{"method": "r²SCAN", "program": "dft", "how": "Plane-wave PAW DFT, on the host's r²SCAN lattice, with the supercell fixed and all atoms free. Forms were relaxed from many starts and joined by climbing-image elastic bands, in r²SCAN at 420 eV, in 100 sites with one mean-value k-point. The search then went on from its low forms and hops in 240 sites with the Γ point. In all it took 225 relaxations and 216 bands in r²SCAN. r²SCAN's barrier is from single points on the deciding structures, at 520 eV with one mean-value k-point. Those runs were made earlier, and aren't among the times below.", "known_error": "It missed 5 measured barriers in oxides by 0.42 eV on average (at worst 1.16 too low).", "barrier_eV": 0.63}, {"method": "HSE06", "program": "dft", "how": "r²SCAN's value, plus the change from r²SCAN to HSE06 in self-consistent single points, in 100 sites at 520 eV with one mean-value k-point.", "known_error": "It missed 5 measured barriers in oxides by 0.44 eV on average (at worst 1.17 too low).", "barrier_eV": 0.54}, {"method": "RPA+ on r²SCAN's orbitals", "program": "dft", "how": "r²SCAN's value, plus the change from r²SCAN to exact exchange with random-phase correlation and a local short-range correction, evaluated once on r²SCAN's orbitals. That is for the whole cell of 100 sites at 500 eV, without the cores' correlation, at the one k-point (½, ½, 0).", "known_error": "It missed 5 measured barriers in oxides by 0.47 eV on average (at worst 1.16 too low). Another k-point moved its change by up to 0.24 eV in a test with a small gap, and by 0.03 or less in four others.", "barrier_eV": 0.55, "each_run_with_its_scf": ["29.7 minutes on 32 vCPUs, with 23 GiB", "13.9 minutes on 32 vCPUs, with 23 GiB"]}, {"method": "RPA+ on HSE06's orbitals", "program": "dft", "how": "HSE06's value, plus the change from HSE06 to exact exchange with random-phase correlation and a local short-range correction, evaluated once on HSE06's orbitals. That is for the whole cell of 100 sites at 500 eV, without the cores' correlation, at the one k-point (½, ½, 0).", "known_error": "It missed 5 measured barriers in oxides by 0.47 eV on average (at worst 1.16 too low). Other k-points moved its change by up to 0.05 eV in five hops in Si and Ge.", "barrier_eV": 0.55, "each_run_with_its_scf": ["21.4 minutes on 32 vCPUs, with 36 GiB", "18.7 minutes on 32 vCPUs, with 36 GiB"]}, {"method": "CCSD(T) embedded in RPA+", "program": "dft", "how": "The value in RPA+ on HSE06's orbitals, plus the change when coupled cluster with singles, doubles and perturbative triples replaces it for a region around the defect, in the same cell and at the same k-point. It keeps about 8 to 11 virtual natural orbitals for each occupied one, with an MP2 correction for more. The rest of the crystal stays in RPA+.", "known_error": "It missed 5 measured barriers in oxides by 0.46 eV on average (at worst 1.13 too low). A larger region or more virtual orbitals moved it by up to 0.03 eV in five simple closed-shell hops.", "why_null": "It wasn't run, since a region of whole shells, with all the nearest neighbours of the atoms that change, would have over about 33 occupied orbitals, the limit that was set for these machines' memory.", "barrier_eV": null}], "structures": {"about": "r²SCAN's places in the smaller cell, in Å, of the atoms near the change, at the minimum and then at the saddle, where like atoms are paired by nearness. The saddle needn't lie beside the minimum, so the arrows needn't show a single hop, and an atom's periodic image may be nearer to the guest than the place that is shown.", "unit_cell_ang": [[11.807, 0.0, 0.0], [0.0, 2.909, 0.0], [-1.365, 0.0, 5.451]], "supercell_ang": [[4.539, -7.273, 5.451], [-4.539, -7.273, -5.451], [2.729, 0.0, -10.903]], "atoms": ["Fe 0.00 0.00 0.00 → -0.12 0.35 -2.21", "Al -4.80 0.00 1.83 → -3.68 -0.03 1.13", "Al -2.03 0.00 1.50 → -0.57 0.01 0.55", "Al 0.98 1.53 -2.20 → 2.10 1.63 -2.88", "O 1.87 2.99 -1.84 → 1.97 2.95 -1.78", "O -2.20 0.00 -0.22 → -2.42 -0.01 -0.14", "O 0.53 1.46 -3.86 → 0.58 1.40 -3.78", "O -4.66 -1.44 0.84 → -4.58 -1.52 0.84", "O -4.66 1.44 0.84 → -4.59 1.44 0.84", "O -3.26 0.00 2.75 → -3.25 -0.02 2.83", "O 1.73 0.00 -1.70 → 1.88 0.14 -1.84", "O -0.93 -1.39 1.71 → -0.86 -1.47 1.60", "O -0.93 1.39 1.71 → -0.87 1.47 1.66", "O -0.31 1.62 -0.94 → -0.51 1.46 -0.80", "O 1.52 0.00 1.01 → 1.28 0.00 0.80", "O 3.92 1.45 -2.61 → 3.93 1.45 -2.61", "O -6.66 0.00 1.65 → -6.72 -0.03 1.64", "O -1.84 0.00 -2.64 → -1.93 0.04 -2.68", "O -0.31 -1.62 -0.94 → -0.33 -1.28 -1.00", "O 2.66 2.94 -4.64 → 2.73 2.76 -4.43", "O -5.43 -1.33 3.50 → -5.41 -1.51 3.65", "O -5.43 1.33 3.50 → -5.41 1.40 3.65", "O 2.66 0.00 -4.63 → 2.77 0.10 -4.54", "Al 3.58 1.47 -4.33 → 3.96 1.42 -4.40", "O 0.53 -1.46 -3.86 → 0.65 -1.36 -3.77", "Al -6.63 0.00 3.45 → -6.33 -0.06 3.34", "Al 0.98 -1.53 -2.20 → 1.60 -1.53 -2.31", "Al 3.68 2.94 -1.53 → 3.76 3.01 -1.35", "Al -6.47 -1.53 0.39 → -6.42 -1.49 0.55", "Al -6.47 1.53 0.39 → -6.42 1.46 0.56", "Al -2.20 1.46 -1.51 → -2.37 1.55 -1.37", "Al 0.83 2.92 -4.96 → 0.81 2.91 -5.00", "Al 3.67 0.00 -1.47 → 3.75 -0.01 -1.33", "Al 0.89 4.41 -2.13 → 0.90 4.30 -2.07", "Al -2.20 -1.46 -1.51 → -2.24 -1.49 -1.45", "Al -3.67 -2.87 1.10 → -3.62 -2.94 1.17", "Al -0.51 2.95 0.50 → -0.57 2.93 0.52", "Al -0.37 -1.47 3.42 → -0.44 -1.45 3.31", "Al -0.37 1.47 3.42 → -0.42 1.46 3.35", "Al -3.67 2.87 1.10 → -3.68 2.90 1.17", "Al -3.58 -1.50 4.05 → -3.57 -1.45 3.96", "Al -3.58 1.50 4.05 → -3.58 1.42 3.95", "Al -0.51 -2.95 0.50 → -0.54 -2.95 0.51", "Al 0.85 0.00 -4.97 → 0.89 -0.01 -5.07", "Al 2.39 -1.51 1.22 → 2.19 -1.46 1.12", "Al 2.39 1.51 1.22 → 2.20 1.47 1.06", "O -6.30 0.00 -0.86 → -6.28 -0.04 -0.88", "O 3.54 1.47 -0.13 → 3.57 1.46 -0.10", "O -1.88 2.93 -2.62 → -1.94 2.89 -2.60", "Al -2.29 0.00 -4.34 → -2.35 0.00 -4.42", "O 0.46 4.37 -3.84 → 0.56 4.29 -3.80", "O 0.53 0.00 3.65 → 0.50 0.00 3.63", "O 1.31 2.86 0.89 → 1.27 2.94 0.82", "O 1.31 -2.86 0.89 → 1.27 -2.92 0.84"]}, "run_times": ["r²SCAN single point, in the DFT code, 2 runs (101 atoms): 12 to 13 s each on 16 vCPUs (AMD EPYC).", "HSE06 single point, in the DFT code, 2 runs (101 atoms): 66 s each on 16 vCPUs (AMD EPYC).", "RPA+ single point on r²SCAN's orbitals, in the DFT code, 2 runs (101 atoms): 837 to 1,783 s each on 32 vCPUs (AMD EPYC).", "RPA+ single point on HSE06's orbitals, in the DFT code, 2 runs (101 atoms): 1,122 to 1,289 s each on 32 vCPUs (AMD EPYC)."]}